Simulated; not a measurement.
{"formula": "Zr2SeS3", "space_group": "C2/m", "property": "dielectric response", "method": {"name": "r²SCAN perturbation theory for the field, and r²SCAN+rVV10 finite displacements for the vibrations, at 0 K", "program": "dft"}, "notes": ["In our tests on crystals that have gaps under 1.5 eV and no Pb or Bi, the electronic permittivity was up to 40% off.", "The indices and the reflectance, at normal incidence, hold well below the gap and above the vibrations, and the polarisability is by Clausius and Mossotti's relation. A single permittivity is a mean over directions, and the single index and the reflectance follow from the mean electronic permittivity. The principal indices are listed lowest first, and the birefringence is their spread.", "Tensors have x along a and y in the plane of a and b, and a Born tensor is that of the atom at its site's listed position, with a row for each direction of the field. An element's sites are numbered in the structure's order.", "The listed frequencies are harmonic, at Γ and transverse, with each degenerate set given once. Stability away from Γ wasn't calculated."], "caution": "Some of these results are doubtful; see the notes after them.", "structure": {"cell": {"a": 16.075, "b": 3.707, "c": 12.832, "beta": 130.54}, "sites": [["Zr", "4i", 0.2457, 0, 0.1206], ["Zr", "4i", 0.2528, 0, 0.626], ["Se", "4i", 0.1209, 0, 0.6865], ["S", "4i", 0.1314, 0, 0.1949], ["S", "4i", 0.3677, 0, 0.0549], ["S", "4i", 0.3662, 0, 0.5518]], "relaxed_in": "r²SCAN+rVV10", "starting_structure": "a calculated one from the Alexandria database"}, "values": {"static_permittivity": 31.7, "electronic_permittivity": 8.37, "ionic_permittivity": 23.4, "refractive_index": 2.89, "principal_refractive_indices": [2.204, 3.166, 3.198], "birefringence": 0.994, "reflectance_below_the_gap": 0.236, "electronic_polarisability_Å3_per_formula_unit": 24.7, "static_permittivity_tensor": [[22.2, 0, -19.4], [0, 45.1, 0], [-19.4, 0, 28.0]], "electronic_permittivity_tensor": [[7.07, 0, -2.56], [0, 10.2, 0], [-2.56, 0, 7.81]], "born_charges_e": [{"site": "Zr1", "mean": 5.25, "tensor": [[3.77, 0, -2.38], [0, 7.11, 0], [-2.46, 0, 4.86]]}, {"site": "Zr2", "mean": 5.19, "tensor": [[4.26, 0, -2.56], [0, 6.67, 0], [-2.47, 0, 4.64]]}, {"site": "Se", "mean": -2.46, "tensor": [[-1.86, 0, 1.17], [0, -3.32, 0], [1.17, 0, -2.19]]}, {"site": "S1", "mean": -2.59, "tensor": [[-2.05, 0, 1.24], [0, -3.36, 0], [1.18, 0, -2.36]]}, {"site": "S2", "mean": -2.73, "tensor": [[-1.97, 0, 1.19], [0, -3.7, 0], [1.33, 0, -2.53]]}, {"site": "S3", "mean": -2.66, "tensor": [[-2.15, 0, 1.35], [0, -3.41, 0], [1.24, 0, -2.42]]}], "infrared_active_frequencies_cm-1": [49, 77, 124, 129, 138, 174, 207, 218, 223, 240, 282, 294, 308, 319, 329], "permittivity_that_each_adds": [0.05, 0.01, 7.05, 1.19, 8.59, 3.69, 1.09, 0.56, 0.87, 0.0, 0.0, 0.03, 0.05, 0.18, 0.01], "other_optical_frequencies_cm-1": [53, 64, 78, 103, 125, 126, 168, 189, 193, 231, 243, 248, 254, 258, 295, 305, 317, 320], "highest_polar_longitudinal_frequency_cm-1": 338}, "ground_state": {"method": "r²SCAN+rVV10", "program": "dft", "energy_above_hull_meV_per_atom": 10, "magnetic_order": "none"}, "notes_on_the_results": {"notes": ["Light that passes straight through the layers has indices of 3.166 and 3.198, which differ by 0.032. The least direct gap is only 1.06 eV in r²SCAN+rVV10, whose gaps are usually too narrow, so the electronic permittivity and the figures that grow with it may be too large. In our tests r²SCAN's ε∞ was 7% above measurement in GaAs, but 29% in Cu₂O, whose band edge has d states.", "For a field straight across the layers the static permittivity is 5.49. Of the 23.4 that the ions add to the mean permittivity, 8.59 comes from the vibration at 138 cm⁻¹ (kinetic energy 48% Zr, 35% Se and 18% S), 7.05 from that at 124 cm⁻¹ (61% Se and 39% Zr) and 3.69 from that at 174 cm⁻¹ (71% S and 23% Zr). The polar vibrations' mean frequency, weighted by what each adds and taken over inverse squares, is 141 cm⁻¹.", "The lowest optical vibration's kinetic energy is 56% Zr, 28% S and 16% Se, and the highest one's 70% S and 30% Zr.", "The structure's symmetry forbids piezoelectricity.", "The remaining notes are on the crystal's structure and ground state.", "At its size, the gap in r²SCAN+rVV10 is typically 20 to 40% too narrow, by our tests, and can be under half the real one."], "on_the_method": {"known_error": "In our tests against measurements, in r²SCAN, electronic permittivities over 5, in transition metals' compounds, were typically 16% too high (12 crystals), and static ones from 20 to 40 were 16% off (20, mostly measured at room temperature)."}}, "run_times": {"this_property": ["r²SCAN+rVV10 finite-difference Γ-point phonons with their ground state (12 atoms, 80 k-points): 1.7 min on 16 vCPUs (AMD EPYC).", "r²SCAN DFPT permittivity and Born charges with their ground state (12 atoms, 80 k-points, 320-point k-mesh for the density and further k-points of its own for the field's response): 96 s on 16 vCPUs (AMD EPYC).", "Together these used 53 vCPU-minutes."]}}